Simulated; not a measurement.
{"formula": "Ba2Mn(OH)6", "space_group": "P2_1/c", "property": "band gap and magnetic moments under pressure", "method": {"name": "r²SCAN+U (U = 1.7 eV on Mn), from cells of slightly less and more volume with the shape and atoms relaxed, at 0 K", "program": "dft", "known_error": "In our tests of r²SCAN on nine mostly stiff crystals without moments, the gap's dE/d ln V was on average 1.0 eV from the measured one and its dE/dP 7 meV per GPa, though a soft crystal's error per GPa can be many times that, and those tests say nothing of a magnet's slopes."}, "notes": ["The remaining notes are on the crystal's structure and ground state.", "In our tests on oxides of divalent Mn or Ni, the gap in r²SCAN with a U was mostly too narrow, by up to 1.8 eV.", "r²SCAN+U can choose the wrong magnetic order, or give one to a crystal that really has none."], "values": {"gap_slope_with_pressure_meV_per_GPa": 78.9, "gap_slope_with_log_volume_eV": -3.44, "least_direct_gap_slope_with_log_volume_eV": -3.43, "log_moment_slope_with_log_volume": 0.01, "hydrostatic_bulk_modulus_GPa": 43.6}, "structure": {"cell": {"a": 6.031, "b": 6.395, "c": 10.409, "beta": 124.83}, "sites": [["Ba", "4e", 0.27, 0.0619, 0.7467], ["Mn", "2a", 0, 0, 0], ["O", "4e", 0.1671, 0.0198, 0.2493], ["O", "4e", 0.2226, 0.7205, 0.0379], ["O", "4e", 0.3598, 0.2138, 0.0458], ["H", "4e", 0.3175, 0.5733, 0.8154], ["H", "4e", 0.3157, 0.7109, -0.0127], ["H", "4e", 0.284, 0.174, 0.4697]], "relaxed_in": "r²SCAN+U (U = 1.7 eV on Mn)", "starting_structure": "a measured one from the Crystallography Open Database"}, "ground_state": {"method": "r²SCAN+U", "program": "dft", "energy_above_hull_meV_per_atom": 0, "band_gap_eV": 3.0, "magnetic_order": "antiferromagnetic"}, "notes_on_the_results": {"notes": ["With 2% less and more volume (steps of 0.02 in ln V), and the shape and atoms relaxed, in the same magnetic order, the pressure changes by +0.92 and −0.82 GPa, which is a bulk modulus of 43.6 GPa. Each 1% of volume changes a by 0.34%, b by 0.43% and c by 0.23%, and the angles too.", "The r²SCAN+U gap changes by +70 meV when squeezed and by −68 meV when stretched, so dE/d ln V is −3.44 eV and dE/dP is 78.9 meV per GPa.", "The least direct gap changes by +69 meV when squeezed and by −68 meV when stretched, so its dE/d ln V is −3.43 eV and its dE/dP is 78.5 meV per GPa.", "The integral of the spin density's size, which is 0.33 μB per atom, changes by −0.03% when squeezed and by +0.02% when stretched, so d ln m/d ln V is 0.01."]}, "run_times": {"this_property": ["r²SCAN+U relaxation in a fixed cell, 5 runs (30 atoms, 120 k-points, spin-polarised): from 47 s (2 steps) to 4.4 min (6 steps) on 16 vCPUs, summing to 10 min.", "r²SCAN+U relaxation in a fixed cell, 4 runs (30 atoms, 120 k-points, spin-polarised, 3 steps): 40 to 63 s each on 16 vCPUs (AMD EPYC), summing to 3.4 min.", "r²SCAN+U single point with band energies, 3 runs (30 atoms, 120 k-points, bands at 67 k-points, spin-polarised): 33 to 42 s each on 16 vCPUs (AMD EPYC), summing to 1.9 min.", "Together these used 4.2 vCPU-hours."]}}